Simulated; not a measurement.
{"formula": "Tl3CeAc2Se6", "space_group": "C2/m", "property": "refractive index and optical absorption", "method": {"name": "r²SCAN+rVV10 by independent particles, moved to HSE06's gap, without excitons, local fields, phonons or spin–orbit coupling", "program": "dft", "known_error": "We have no test on magnets, and in our tests on 54 other crystals with direct gaps over 1.2 eV, it missed the refractive index measured below the gap by 3% on average."}, "notes": ["Spin–orbit coupling, which is left out, splits a partly filled f shell, and may change the gap and this spectrum markedly.", "The onsets share the error of HSE06's gap. We have no test on such magnets, and in our tests on 44 magnetic insulators of 3d metals HSE06 missed the measured gap by 0.7 eV on average.", "Coordinates of k are in the reciprocal axes of the conventional cell.", "The remaining notes are on the crystal's structure and ground state.", "r²SCAN leaves the 4f electron of trivalent Ce at the Fermi level, which can make an insulator a metal. A partly filled 4f shell has several states in r²SCAN, and a calculation can end in one that is up to 0.1 eV per atom above the lowest.", "r²SCAN+rVV10 can choose the wrong magnetic order, or give one to a crystal that really has none."], "caution": "Some of these results are doubtful; see the notes after them.", "structure": {"cell": {"a": 7.75, "b": 13.415, "c": 8.015, "beta": 108.79}, "sites": [["Tl", "2a", 0, 0, 0], ["Tl", "4g", 0, 0.3325, 0], ["Ce", "2d", 0, 0.5, 0.5], ["Ac", "4h", 0, 0.1666, 0.5], ["Se", "4i", 0.2506, 0, 0.7204], ["Se", "8j", 0.234, 0.3387, 0.7178]], "relaxed_in": "r²SCAN+rVV10", "starting_structure": "a calculated one from the Alexandria database"}, "values": {"refractive_index_at_long_wavelengths": 2.42, "electronic_permittivity": 5.87, "refractive_index_at_589_nm": 2.54, "birefringence_at_long_wavelengths": 0.005, "birefringence_at_589_nm": 0.008, "abbe_number": null, "onset_of_direct_absorption_at_1_per_μm_eV": 3.73, "onset_above_band_gap_eV": 1.46, "onset_of_direct_absorption_at_10_per_μm_eV": 4.44, "direct_absorption_at_589_nm_per_μm": 0, "efficiency_of_an_ideal_solar_cell_0.5_μm_thick_by_direct_absorption_percent": 2.8}, "ground_state": {"method": "r²SCAN+rVV10", "program": "dft", "energy_above_hull_meV_per_atom": 23, "magnetic_order": "ferromagnetic", "kind_of_order_is_decided_in_this_method": false}, "notes_on_the_results": {"notes": ["Every transition is moved up by 1.44 eV, which makes the least direct gap 2.48 eV, as in HSE06. The band gap in HSE06 is 2.27 eV, and without a phonon or the flip of a spin nothing is absorbed between the two.", "The transition across r²SCAN+rVV10's least direct gap, at the zone-boundary point k = (0.5, 0.5, −0.5), is forbidden or nearly so: its Kane energy 2|p|²/m is under 0.01 eV. The first transition at that point whose mean Kane energy is 1 eV or more lies 2.53 eV higher.", "Direct absorption that is under 1 per μm, but can still matter in a thick piece, begins at the least direct gap of 2.48 eV.", "Some polarisation reaches 1 per μm at 2.53 eV, but from 2.56 to 3.71 eV none does, and only at 3.77 eV do they all. The first polarisation lies along a and the last along a, 2° apart. In between, the strongest absorption falls back to 0.00 per μm, at 2.72 eV.", "Up to 9 eV, the mean ε₂, smoothed by 0.1 eV, has a peak of 15 at 6.1 eV.", "The mean index rises by 0.0862 from 656 to 486 nm, for an Abbe number of 17.9, which doesn't count, since the crystal absorbs at or near those wavelengths.", "Sunlight (AM1.5G) offers 9.4 mA/cm² above the band gap of 2.27 eV, of which a film 500 nm thick on a mirror, with no reflection at its front, absorbs 1.6 by direct transitions. With only the radiative loss of a perfect absorber with that gap, a film's efficiency would be 2.8%. That is as uncertain as the absorption near the edge.", "The shift exceeds the gap that it corrects, so the strength of the absorption near the edge is uncertain. Where that absorption is strong, the index is uncertain too, even at long wavelengths. In a magnet one shift for all transitions is crude, and those within an ion's own shell, which colour many such crystals, are missing. With Tl, spin–orbit coupling could lower the edge by anything from almost nothing to about 1.2 eV, and no value from this spectrum is corrected for that. If p, d or f levels of Tl form a band edge, spin–orbit coupling mixes them, which can brighten a weak or forbidden transition, though not one that parity forbids, and can shrink the spread between polarisations. r²SCAN+rVV10 misplaces the f levels of Ce, so the transitions from or to them are unreliable.", "A weaker band lies below the main absorption, and the onset at 1 per μm may be either's.", "The remaining notes are on the crystal's structure and ground state.", "The magnetic order is undecided, since the lowest states are too close to rank with confidence. The spins lie 7.7 Å or more apart and hardly couple, so they would be paramagnetic at all but the lowest temperatures.", "Beside the open 4f shell of trivalent Ce, the gap in r²SCAN+rVV10 usually opens at the 4f levels, and one of this size was typically a third of HSE06's in our tests."]}, "run_times": {"this_property": ["HSE06 single point with band energies (12 atoms, 18 k-points, bands at 6 k-points, spin-polarised): 7.1 min on 32 vCPUs (Intel Xeon).", "r²SCAN+rVV10 single point with independent-particle optics, 2 runs (12 atoms, 96 k-points, spin-polarised): 4.1 min (1 k-point for the optics, 56 empty bands) and 37 min (105 empty bands, k·p interpolation between the k-points) on 16 vCPUs (Intel Xeon).", "Together these used 15 vCPU-hours."]}}